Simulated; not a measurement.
{"formula": "TiRh4Zn2In", "space_group": "P4/mmm", "property": "relaxed structure and formation energy", "method": {"name": "r²SCAN", "program": "dft", "known_error": "On alloys and other crystals with few anions or none in our tests, it missed measured formation enthalpies by 0.05 eV per atom and volumes by 1.5% on average. Its competing phases and elements may have used one too. Put on one zero, their energies agreed within 0.13 meV per atom in nine of ten, but about one magnetic run in fifty ended in another state."}, "notes": ["A learned potential took the relaxation's first steps, and DFT finished it. No distortion of lower symmetry was looked for, except any that an order of spins or orbitals brings, so the crystal may be unstable against one.", "The hull is built from a list of measured and predicted phases of these elements, in the same method. Most of those were relaxed by a learned potential and then loosely by DFT, which in a few left the potential's cell as it was.", "In our tests the cohesive energies of 22 transition metals missed by 0.4 eV per atom on average, and a compound carries its elements' errors in proportion.", "The states at the Fermi level are averaged over about 0.1 eV.", "A label such as Zn1 counts that element's sites, in the structure's order.", "Our list of phases has no other structure of this formula, so none was compared."], "values": {"formation_energy_eV_per_atom": -0.686, "energy_above_hull_meV_per_atom": 0, "cohesive_energy_eV_per_atom": 4.66, "band_gap_eV": 0.0, "states_at_fermi_level_per_eV_per_atom": 0.21, "unenhanced_sommerfeld_coefficient_mJ_per_K2_per_mol_of_atoms": 0.5, "density_g_per_cm3": 10.2, "volume_Å3_per_atom": 14.35, "magnetic_order": "none", "dimensions_of_bonding": 3, "is_polar": false, "nearest_neighbours_Å": {"Rh–Zn": 2.62, "Ti–Rh": 2.62, "Rh–In": 2.69}, "neighbours": {"Ti": "8 Rh at 2.62 Å and 6 Zn (4 at 3.04 and 2 at 3.11 Å)", "Rh": "2 Ti at 2.62 Å, 4 Zn (2 at 2.62 and 2 at 2.69 Å), 2 In at 2.69 Å and 5 Rh (1 at 2.99 and 4 at 3.04 Å)", "Zn1": "8 Rh at 2.69 Å, 4 In at 3.04 Å and 2 Ti at 3.11 Å", "Zn2": "8 Rh at 2.62 Å, 4 Ti at 3.04 Å and 2 In at 3.11 Å", "In": "8 Rh at 2.69 Å and 6 Zn (4 at 3.04 and 2 at 3.11 Å)"}, "lowest_mixture_of_other_formulas": [{"formula": "TiRh3Zn2", "space_group": "Cmmm", "share_of_atoms": 0.5, "formation_energy_eV_per_atom": -0.743, "structure_is_from": "Alexandria"}, {"formula": "Rh4ZnIn3", "space_group": "P4/mmm", "share_of_atoms": 0.333, "formation_energy_eV_per_atom": -0.517, "structure_is_from": "Alexandria"}, {"formula": "TiRh2Zn", "space_group": "Fm-3m", "share_of_atoms": 0.167, "formation_energy_eV_per_atom": -0.856, "structure_is_from": "the Materials Project"}], "energy_above_that_mixture_meV_per_atom": 0}, "structure": {"cell": {"a": 4.3, "c": 6.211}, "sites": [["Ti", "1a", 0, 0, 0], ["Rh", "4i", 0, 0.5, 0.2409], ["Zn", "1b", 0, 0, 0.5], ["Zn", "1c", 0.5, 0.5, 0], ["In", "1d", 0.5, 0.5, 0.5]], "relaxed_in": "r²SCAN", "before_relaxation": {"source": "a calculated one from the Open Quantum Materials Database", "space_group": "P4/mmm", "cell": {"a": 4.34, "c": 6.27}, "sites": [["Ti", "1a", 0, 0, 0], ["Rh", "4i", 0, 0.5, 0.24], ["Zn", "1b", 0, 0, 0.5], ["Zn", "1c", 0.5, 0.5, 0], ["In", "1d", 0.5, 0.5, 0.5]]}}, "notes_on_the_results": {"notes": ["The formation energy is relative to ω-Ti (lower in r²SCAN than its usual form), fcc Rh, hcp Zn and tetragonal In.", "No lower state came from starting with parallel spins."]}, "run_times": {"relaxation_and_ground_state": ["The learned potential PET-MAD, first guess at the structure, which DFT may not use (8 atoms): 15 s on 4 vCPUs (AMD EPYC).", "r²SCAN single point, 5 runs (8 atoms): from 8 s (256 k-points, light settings) to 17 s (768 k-points) on 4 vCPUs (AMD EPYC), summing to 55 s.", "r²SCAN relaxation (8 atoms, 360 k-points, 6 steps): 18 s on 4 vCPUs (AMD EPYC).", "r²SCAN single point with band energies (8 atoms, 392 k-points, bands at 186 k-points): 20 s on 4 vCPUs (AMD EPYC).", "Together these used 7.2 vCPU-minutes."]}}